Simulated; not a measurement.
{"material": "amorphous Ge₃₁Si₁₃In₁₂Se₄₄", "family": "selector and phase-change alloys", "design": {"base": "Se", "second": "Ge", "second_percent": 31, "third": "In", "third_percent": 12, "fourth": "Si", "fourth_percent": 13}, "nominal_atomic_percent": {"Ge": 31.0, "In": 12.0, "Se": 44.0, "Si": 13.0}, "method": "One cell of this glass, which learned potentials quenched from the melt and DFT then relaxed. One cell's values scatter about the glass's. The melts were cooled under a load, which was chosen to bring six trial glasses near their measured densities. So fast a quench leaves more disorder than a real glass has, and the composition may really crystallise or unmix. VASP then calculated the cells in r²SCAN+rVV10 at one k-point, without spin. A cell counts as relaxed if no force is over 0.15 eV/Å. A learned potential proposes how the ions follow a strain or a field, and directions in which it slides are pinned. That can leave one cell's modulus a fifth too high. The moduli are Voigt's averages, an upper bound. Neighbours are counted within 0.4 Å of the sum of their covalent radii but not across four-membered rings, and their means are over the atoms. The mean bond length averages each kind of bond's median. The formation energy is from the elements' crystals and molecules, whose runs had their own cutoff and k-meshes, with no correction. The electrons' responses are plain r²SCAN's. The spectrum is of independent electrons on a finer mesh, with the empty bands raised by HSE06's shift. Tauc's line is fitted where α is 100,000 to 400,000 per cm. The index is at 1550 nm, from that spectrum alone. The index leaves out the defects' absorption, below the Tauc gap or under 0.25 eV in r²SCAN. A nearly gapless cell's index can be a fifth from the others'.", "check_against_measurements": {"summary": "Against measurements on chalcogenide films and glasses, this method's mean error, and its root-mean-square error in a change, were: density 3% low and 4% (32 cases, and 1 with no value); Young's modulus 14% low and 20% (32 cases); index 7% high and 11% (18 cases); dielectric constant κ 4% high and 24% (8 cases, and 2 with no value); Tauc gap 22% low and 29% (27 cases). Over amorphous materials of all sorts, they were 1% high and 2% for 50 bond lengths, and 1% high and 13% for 53 coordination numbers. Between like materials the Tauc gap did no better than predicting no change. There were too few cases to judge dielectric constant κ. No formation energy or thermal conductivity was compared.", "properties": {"density": {"bar": "met", "least_change_taken_as_resolved": "10%"}, "Young's modulus": {"bar": "missed, with an error in a change of 20%, against a bar of 13% and 44% for predicting no change", "least_change_taken_as_resolved": "22%"}, "refractive index": {"bar": "missed, with an error in a change of 11%, against a bar of 3.5% and 22% for predicting no change", "least_change_taken_as_resolved": "13%"}, "mean bond length": {"bar": "missed, with an error in a change of 2.7% among films, against a bar of 2% and 22% for predicting no change", "least_change_taken_as_resolved": "4%"}, "mean coordination number": {"bar": "missed, with an error in a change of 13% (15% among films), against a bar of 10% and 69% for predicting no change", "least_change_taken_as_resolved": "17%"}}, "failed": {"Tauc gap, between like materials": "an error in a change of 29%, against a bar of 9% and 24% for predicting no change"}}, "atoms_in_the_cell": {"Ge": 31, "In": 12, "Se": 44, "Si": 13}, "density_g_per_cm3": 4.7, "youngs_modulus_gpa": 35.091, "mean_coordination": 3.12, "mean_bond_length_angstrom": 2.496, "formation_energy_ev_per_atom": -0.21, "static_dielectric_constant": 18.864, "refractive_index": 3.53, "tauc_gap_ev": 0.89, "bulk_modulus_gpa": 28.73, "shear_modulus_gpa": 13.534, "electronic_dielectric_constant": 10.475, "hse06_gap_between_levels_at_gamma_ev": 0.965, "failures": [], "structure_from_the_learned_potential": {"cubic_cell_side_angstrom": 13.863, "positions_angstrom": {"Ge": [[6.893, 6.292, 13.405], [9.346, 3.768, 11.508], [13.265, 1.628, 4.728], [9.038, 1.379, 10.789], [6.968, 0.672, 11.958], [13.127, 10.683, 11.282], [2.716, 13.677, 3.109], [5.716, 7.399, 1.459], [13.215, 7.153, 2.018], [10.968, 13.615, 7.824], [1.699, 0.873, 5.192], [5.656, 9.932, 1.383], [1.061, 6.967, 6.168], [3.6, 12.157, 6.61], [12.278, 3.932, 8.165], [1.892, 5.59, 9.623], [4.589, 12.624, 4.372], [12.259, 2.123, 13.254], [5.887, 6.274, 3.739], [4.446, 10.238, 12.953], [11.403, 12.096, 13.18], [11.785, 1.901, 6.748], [11.124, 0.357, 11.777], [13.068, 5.315, 5.944], [0.218, 9.151, 6.923], [6.587, 0.546, 7.207], [4.175, 10.482, 3.293], [5.041, 13.52, 10.772], [0.309, 9.183, 9.447], [3.506, 12.48, 12.409], [8.824, 0.921, 8.319]], "In": [[10.444, 9.777, 0.557], [9.785, 5.827, 6.93], [2.04, 3.866, 1.518], [2.748, 0.459, 0.345], [8.288, 10.55, 2.469], [1.091, 0.703, 10.297], [13.225, 6.643, 12.185], [9.611, 1.436, 3.552], [2.37, 3.223, 6.472], [0.241, 11.021, 4.993], [9.152, 6.208, 1.965], [6.823, 10.719, 11.824]], "Se": [[1.787, 12.052, 10.796], [11.743, 8.248, 6.685], [8.312, 11.838, 9.93], [7.755, 4.936, 4.499], [12.195, 12.743, 4.353], [1.33, 12.96, 6.793], [7.154, 12.773, 13.55], [12.82, 1.788, 2.37], [10.89, 11.22, 7.382], [2.658, 8.685, 9.878], [13.423, 6.799, 9.534], [8.922, 8.573, 4.447], [3.643, 1.238, 9.352], [13.494, 12.41, 0.593], [3.437, 6.62, 1.197], [0.757, 3.243, 8.782], [1.891, 11.312, 2.856], [8.32, 8.603, 8.33], [1.418, 5.071, 12.657], [5.67, 2.801, 6.95], [11.451, 7.105, 0.194], [2.89, 5.831, 7.253], [4.562, 2.451, 0.692], [2.087, 7.551, 4.079], [0.878, 1.817, 12.655], [4.296, 4.448, 4.036], [6.609, 1.548, 3.435], [11.771, 3.982, 11.608], [10.141, 13.246, 1.286], [12.409, 9.384, 2.981], [12.41, 13.526, 9.816], [11.63, 6.005, 3.845], [3.324, 9.799, 6.976], [9.415, 3.48, 1.203], [5.327, 3.737, 10.991], [8.449, 12.32, 4.583], [0.531, 9.084, 13.002], [0.537, 3.916, 4.503], [10.978, 9.176, 10.719], [5.562, 7.211, 9.932], [9.443, 2.579, 6.579], [8.904, 5.34, 9.691], [5.704, 7.79, 5.546], [8.264, 8.05, 12.334]], "Si": [[6.107, 2.709, 12.918], [4.81, 13.28, 8.408], [7.965, 4.09, 13.48], [3.152, 6.55, 12.792], [5.161, 5.875, 11.76], [6.133, 3.317, 4.787], [3.778, 8.836, 4.943], [6.671, 13.606, 4.911], [11.111, 8.212, 4.482], [12.222, 13.431, 2.156], [9.763, 10.26, 9.178], [2.66, 8.723, 12.168], [7.826, 7.296, 10.153]]}}, "structure_relaxed_by_dft": {"cubic_cell_side_angstrom": 13.819, "positions_angstrom": {"Ge": [[6.611, 6.557, 13.136], [8.955, 4.174, 11.025], [13.318, 1.259, 4.858], [8.762, 1.765, 10.616], [6.692, 1.034, 11.66], [13.07, 10.693, 10.872], [2.989, 13.697, 3.24], [6.7, 7.628, 1.504], [13.385, 6.449, 2.107], [11.074, 13.612, 8.378], [1.757, 0.48, 5.393], [6.022, 10.05, 1.192], [1.415, 6.594, 6.12], [3.793, 11.824, 6.644], [12.363, 3.846, 8.197], [1.881, 5.345, 9.849], [4.788, 12.485, 4.46], [11.405, 3.053, 13.623], [5.497, 5.976, 3.055], [4.099, 10.265, 13.132], [9.46, 12.828, 13.3], [11.962, 1.676, 6.93], [10.479, 1.05, 12.238], [13.366, 4.947, 5.976], [0.483, 8.802, 6.738], [6.673, 0.453, 7.282], [4.496, 10.389, 3.209], [4.874, 13.555, 10.741], [0.308, 9.047, 9.196], [3.419, 12.629, 12.518], [8.859, 0.891, 8.335]], "In": [[10.492, 10.384, 0.028], [9.088, 5.774, 5.947], [2.358, 4.697, 1.726], [2.943, 0.771, 0.511], [8.268, 10.894, 2.856], [0.708, 1.128, 11.019], [12.893, 6.631, 12.142], [9.986, 2.411, 3.391], [2.81, 2.853, 6.25], [0.561, 10.563, 4.682], [9.365, 8.061, 1.342], [6.617, 10.603, 12.072]], "Se": [[1.568, 12.456, 11.036], [11.924, 8.16, 6.657], [8.434, 11.936, 10.445], [7.49, 4.527, 3.736], [12.077, 11.917, 4.469], [1.451, 12.393, 6.802], [7.041, 13.28, 13.487], [13.074, 1.009, 2.476], [11.245, 11.241, 7.985], [2.607, 9.23, 9.769], [13.458, 6.676, 9.481], [9.394, 8.31, 4.089], [3.58, 1.117, 9.117], [12.781, 11.786, 0.544], [3.264, 7.342, 0.978], [0.836, 3.097, 9.075], [2.202, 11.25, 2.657], [8.453, 8.93, 8.225], [1.319, 5.132, 12.58], [6.046, 2.762, 6.874], [11.383, 6.317, 0.603], [3.093, 5.324, 7.265], [4.7, 2.817, 0.69], [2.366, 7.303, 4.034], [0.713, 1.897, 13.469], [4.061, 2.901, 3.868], [7.272, 1.098, 3.516], [11.349, 4.295, 11.42], [9.76, 13.312, 2.015], [12.904, 8.854, 2.87], [12.03, 13.812, 10.623], [11.84, 5.618, 4.1], [3.798, 9.446, 6.911], [8.943, 3.147, 0.574], [4.772, 4.016, 10.702], [8.444, 11.729, 5.422], [0.151, 9.119, 12.734], [0.61, 3.435, 4.436], [10.95, 9.258, 11.167], [5.392, 7.524, 9.653], [9.662, 2.363, 6.524], [8.579, 5.441, 9.049], [5.977, 7.375, 5.087], [8.222, 7.964, 11.938]], "Si": [[5.777, 3.033, 12.548], [4.857, 13.144, 8.41], [7.626, 4.389, 13.006], [2.9, 6.819, 12.652], [4.87, 6.195, 11.483], [6.194, 2.833, 4.561], [4.141, 8.612, 4.8], [6.918, 13.303, 5.131], [11.562, 7.932, 4.449], [11.997, 12.806, 2.372], [9.738, 10.364, 9.518], [2.345, 8.95, 12.003], [7.674, 7.414, 9.779]]}}, "run_times": ["melt and quench on a learned NEP in LAMMPS, and an anneal on PET-MAD-S 1.6, 6 runs (100 atoms): 1,236 to 1,389 s each on 4 vCPUs (AMD EPYC).", "r²SCAN+rVV10 relaxation in VASP, 6 runs (100 atoms): 505 to 2,259 s each on 16 vCPUs (AMD EPYC, Intel Xeon).", "r²SCAN response to a field in VASP, 3 runs (100 atoms): 1,154 to 2,498 s each on 16 vCPUs (AMD EPYC, Intel Xeon).", "r²SCAN+rVV10 force constants in VASP, 3 runs (100 atoms): 667 to 697 s each on 16 vCPUs (AMD EPYC, Intel Xeon).", "r²SCAN+rVV10 elastic constants in VASP, 6 runs (100 atoms): 656 to 1,289 s each on 16 vCPUs (AMD EPYC, Intel Xeon).", "HSE06 levels in VASP, 4 runs (100 atoms): 126 to 253 s each on 16 vCPUs (AMD EPYC, Intel Xeon).", "r²SCAN optical spectrum in VASP, 4 runs (100 atoms): 347 to 487 s each on 16 vCPUs (AMD EPYC).", "r²SCAN response to a field in VASP, with no result: 5,578 s on 16 vCPUs (AMD EPYC)."]}